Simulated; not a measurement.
{"formula": "Rh2Ge", "space_group": "Pnma", "property": "plasma frequency and Fermi velocity", "method": {"name": "r²SCAN", "program": "The DFT code and BoltzTraP2 26.3.1", "known_error": "In our tests on 28 metals, its plasma frequencies missed the measured ones by 13% in the median and were mostly too high, most of all in the magnets Fe and FeSn, at 1.7 and 2.6 times the measured."}, "notes": ["BoltzTraP2 interpolated the bands from 1404 irreducible k-points. The sums over the Fermi surface are at 300 K, without spin–orbit coupling. The plasma frequency is Drude's, unscreened. All electrons are taken to have one mean free path λ, which isn't calculated. Correlations that make electrons heavier are left out."], "values": {"plasma_frequency_eV": 2.94, "rms_fermi_velocity_1e5_m_per_s": 2.38, "resistivity_times_mean_free_path_1e-16_ohm_m2": 14.9, "lowest_plasma_frequency_eV": 2.76, "highest_plasma_frequency_eV": 3.21, "resistivity_times_mean_free_path_along_best_axis_1e-16_ohm_m2": 12.9, "resistivity_times_mean_free_path_along_worst_axis_1e-16_ohm_m2": 16.2}, "structure": {"cell": {"a": 5.496, "b": 4.009, "c": 7.574}, "sites": [["Rh", "4c", 0.0301, 0.25, 0.2034], ["Rh", "4c", 0.1617, 0.25, 0.5695], ["Ge", "4c", 0.2151, 0.25, 0.8951]], "relaxed_in": "r²SCAN", "starting_structure": "a measured one from the Crystallography Open Database"}, "ground_state": {"method": "r²SCAN", "program": "dft", "energy_above_hull_meV_per_atom": 0, "magnetic_order": "none"}, "notes_on_the_results": {"notes": ["The plasma frequency is 3.21 eV along c, 2.83 along a and 2.76 along b, with a root mean square of 2.94.", "The resistivity times λ is 12.9 × 10⁻¹⁶ Ω m² along c, 16.0 along a and 16.2 along b, with a harmonic mean of 14.9."]}, "run_times": {"this_property": ["r²SCAN single point with band energies, 6 runs (12 atoms, 280 k-points): from 19 s (bands at 90 k-points) to 75 s (bands at 702 k-points) on 4 vCPUs, summing to 5.3 min.", "r²SCAN single point with band energies (12 atoms, 280 k-points, bands at 540 k-points): 4 s on one H100 GPU.", "r²SCAN single point with band energies (12 atoms, 280 k-points, bands at 320 k-points): 22 s on 16 vCPUs (Intel Xeon).", "BoltzTraP2, band interpolation and Boltzmann transport, 4 runs (12 atoms, 8 bands): from 3 s (90 irreducible k-points) to 14 s (1,404 irreducible k-points) on 4 vCPUs (AMD EPYC), summing to 26 s.", "Together these used 29 vCPU-minutes and 4 s of an H100."]}}